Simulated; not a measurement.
{"film": "amorphous In–Zn oxide (In:Zn = 1:3)", "defect": "an oxygen vacancy", "method": "Plane-wave PAW DFT in VASP 6.6.1, with the potentials In_d, Ga_d_GW, Zn, O and H, at 450 eV, in a periodic amorphous cell of about 72 metal atoms, made self-consistent at the one k-point (¼, ¼, ¼). Each run begins with a rough one in PBEsol, which in a charged cell gives a BRMIX warning, as it starts from neutral atoms. Every run is a single point at a structure that r²SCAN relaxed in our DFT code, in a cell that a learned potential had quenched. A defect's structure is a minimum from a search about one site. It needn't be the lowest there, nor its charge the stable one. The cell has one defect for about 100 O, and a uniform background cancels any charge. Its O are matched to the perfect film's by the least movement, which also names any vacant site, and a distance from the defect is from the nearest of that site and its H. r²SCAN and LAK are meta-GGAs, and HSE06 is a screened hybrid. A shift is a core electron's binding energy, as XPS sees it, less its element's mean in the perfect cell. An initial-state shift has no hole, and is that of the depth of r²SCAN's 1s level, for the metals too. A shift with the hole comes from the cost in total energy of taking an electron from one atom's O 1s, In 3d, Ga 2p or Zn 2p shell and out of the cell, while the valence electrons relax, without spin, and the atoms and the other core electrons are held. That cost less the 1s level's depth is set against its mean over eight O, or two atoms of that metal, drawn at random from the perfect cell, and the difference is added to the initial-state shift. A defect's cell is aligned with the perfect one on the levels of the half of the atoms that lie furthest from the defect. The atoms described are any hydroxyl's O, the nearest metal to any H on metal and, where electrons are trapped, the nearby metal or pair of metals whose spheres gain most s electrons in r²SCAN. Beside an H, those must also match the metals that hold the electrons in our DFT code. If that leaves no O or no metal, the most changed one is added, which is that within 4 Å whose 1s level the defect moves most, up or down. In, Ga and Zn count as bonded to O within 2.65, 2.35 and 2.5 Å, and to H within 2.45, 2.2 and 2.25, and H to O within 1.3.", "film's_making": "The film is modelled by 7 cubic, periodic and stoichiometric cells of 153 atoms, with no surface and no hydrogen of their own. A learned potential cooled each from a melt, at 30 K/ps from 1,900 to 700 K, at no pressure. Most compositions were cooled more slowly, but those like this one then tend to crystallise. 3 more of this film's cells were dropped for beginning to crystallise. r²SCAN relaxed the cells to zero pressure, though a cube keeps a shear stress of about 1 GPa, and aged them: it put a vacancy (neutral, and +2) or a proton at each O, or a hydride beside each metal atom, relaxed, undid that and relaxed again, and kept any form that was over 0.04 eV lower with no O–O or metal–metal bond. A wider search can still find lower ones. A sputtered or ALD film isn't made so, and its structure may differ.", "known_errors": "An initial-state shift can have the wrong sign beside a defect: in our first 450 or so defects, r²SCAN's hole added 0.4 to 1.0 eV at a hydroxyl, and took 0.3 to 1.0 eV from a metal with trapped electrons, 0.2 ± 0.1 from a hydride's metal and 0.1 ± 0.2 from an O beside a vacancy. Beside a charged defect that was alone, with no free carriers, the shifts would be roughly 0.2 eV higher for each positive charge and lower for each negative one, which can be 100% of them, and that isn't added. The few drawn atoms leave the zero of the shifts with a hole unsure by about 0.04 eV, or 8% of a shift of 0.5 eV. In five defects' cells, a cutoff of 600 eV or four k-points moved r²SCAN's shifts by at most 0.01 eV, or 2% of their mean size. Between gases, such shifts were within about 5% of those of PySCF with all electrons, though each metal had only two or three gases. No larger cell was tried, and no second code has repeated a film.", "lab_check": "Against hydroxyls' measured O 1s shifts in eight crystalline hydroxides and oxyhydroxides, r²SCAN's were 14% (0.16 eV) off on average, mostly too small, which passes our bar of 25%. LAK's and HSE06's were 12% off. In amorphous InGaZnO₄, ZnGa₂O₄ and ZnAl₂O₄, seven separations of O 1s from a metal's line, less the same in that metal's own oxide, were 92% (0.23 eV) off in r²SCAN, which misses that bar, though the sources themselves scatter by 0.1 to 0.3 eV. The shifts of metal–metal bonds in GaSe and InSe had the right sign and were 33% too small, but are too few for a test. No shift at a vacancy or a hydride was checked.", "series": "XPS shifts: oxygen vacancies in amorphous In–Zn oxide (In:Zn = 1:3)", "cell": {"name": "cell 7, site 131", "atoms_with_no_defect": "In18 Zn54 O81", "side_Å": 12.42, "film's_density_g/cm³": 6.03}, "charge": "+2", "metals_about_the_vacant_site_in_the_perfect_film": "InZn2", "atoms_within_4_Å_of_the_defect_or_described_below,_by_their_numbers_in_this_cell,_xyz_in_Å": "the vacant site: 0.00 0.00 0.00; O 120: -1.62 -0.64 0.07; Zn 39: -1.36 0.70 1.56; O 89: 1.85 0.87 0.78; In 10: 1.69 -1.20 0.74; Zn 57: 0.69 2.10 -0.13; Zn 71: -0.90 -2.12 -0.98; Zn 32: -0.32 0.53 -2.76; O 129: 1.02 1.75 -2.00; O 110: -0.95 2.66 0.81; O 149: 0.74 -2.85 -0.15; O 144: 0.10 -1.42 -2.60; O 147: 0.01 1.02 3.01; O 79: 2.83 -0.95 -1.33; O 130: 0.97 -1.95 2.57; In 6: -3.32 0.43 -0.81; O 116: -2.17 1.04 -2.51; Zn 65: -2.48 -2.00 1.44; Zn 70: 1.67 -2.44 -1.92; O 106: -1.93 -0.85 2.88; Zn 30: 1.84 1.60 2.69; Zn 36: 2.66 0.66 -2.45; Zn 41: -0.11 -0.82 3.73", "atoms": [{"line": "O 1s of atom 120", "is": "the most changed O within 4 Å", "neighbours_(and_how_many_O_each_metal_has)": "Zn at 1.95 Å (4 O), Zn at 2.03 Å (5 O), Zn at 2.11 Å (4 O), In at 2.19 Å (5 O)", "from_the_defect_Å": 1.75, "in_the_perfect_film": "Zn at 1.89 Å (4 O), Zn at 1.95 Å (4 O), In at 2.09 Å (5 O), Zn at 2.10 Å (5 O)", "moved_from_there_Å": 1.07, "initial-state_shift_in_r²SCAN_eV": 0.26, "of_which_the_change_from_the_perfect_film_eV": 0.85, "shift_with_the_hole_eV": {"r²SCAN": 0.11, "LAK": 0.13, "HSE06": 0.12}}, {"line": "Zn 2p of atom 57", "is": "the most changed metal within 4 Å", "neighbours": "O at 1.92, 1.93, 1.98 and 2.08 Å; nearest metal In at 2.90 Å", "from_the_defect_Å": 2.21, "in_the_perfect_film": "O at 1.96, 2.03, 2.03, 2.09 and 2.13 Å; nearest metal Zn at 2.74 Å", "moved_from_there_Å": 0.28, "initial-state_shift_in_r²SCAN_eV": 0.18, "of_which_the_change_from_the_perfect_film_eV": 0.6, "shift_with_the_hole_eV": {"r²SCAN": 0.12, "LAK": 0.07, "HSE06": 0.11}}], "other_atoms_within_4_Å": {"columns": "the atom (and its neighbours), its distance from the defect in Å, its initial-state shift in r²SCAN, and the change in that from the perfect film, in eV", "rows": ["Zn 39 (5 O, was 4 O) 2.19 0.57 0.30", "O 89 (In2Zn2) 2.19 0.31 0.21", "In 10 (5 O) 2.20 0.07 0.26", "Zn 71 (4 O) 2.50 0.04 0.21", "Zn 32 (4 O) 2.83 -0.32 0.06", "O 129 (InZn3) 2.85 0.13 0.37", "O 110 (InZn3) 2.94 0.45 0.40", "O 149 (InZn3, was Zn4) 2.95 0.30 -0.01", "O 144 (Zn5) 2.97 -0.14 -0.09", "O 147 (Zn4) 3.18 0.01 0.04", "O 79 (In2Zn3, was InZn3) 3.27 -0.01 -0.21", "O 130 (InZn3) 3.37 0.04 0.09", "In 6 (5 O) 3.45 0.18 0.04", "O 116 (In2Zn2) 3.48 0.15 -0.08", "Zn 65 (4 O) 3.50 0.05 0.26", "Zn 70 (4 O) 3.53 0.10 -0.09", "O 106 (Zn4) 3.57 -0.01 -0.19", "Zn 30 (4 O) 3.63 -0.34 -0.10", "Zn 36 (4 O) 3.68 0.10 -0.13", "Zn 41 (4 O) 3.82 -0.34 -0.02"]}, "initial-state_shifts_in_r²SCAN_of_the_cell's_80_O": {"mean_change_from_the_perfect_film_of_the_11_within_4_Å_eV": 0.12, "greatest_eV": {"here": 0.61, "at_the_same_sites_in_the_perfect_film": 0.6}, "number_over_+0.8_eV": {"here": 0, "at_the_same_sites_in_the_perfect_film": 0}}, "rough_addition_to_the_shifts_beside_the_defect_if_it_were_alone,_with_no_background_or_free_carriers,_as_a_point_charge_in_the_film's_calculated_static_permittivity_eV": 0.41, "mean_seconds_for_one_hole_on_16_vCPUs,_with_the_last_two_starting_from_r²SCAN's_orbitals": {"the start in PBEsol": 212, "r²SCAN": 312, "LAK": 486, "HSE06": 1874}, "run_times": ["r²SCAN ground state, with core levels and field gradients, in VASP, 2 runs (152 to 153 atoms): 355 to 366 s each on 16 vCPUs (Intel Xeon).", "single points with a core hole in r²SCAN, then LAK, then HSE06, in VASP, 2 runs (152 atoms): 2,797 to 2,972 s each on 16 vCPUs (AMD EPYC, Intel Xeon).", "LAK ground state, with core levels and field gradients, in VASP (152 atoms): 576 s on 16 vCPUs (Intel Xeon).", "HSE06 ground state, with core levels and field gradients, in VASP (152 atoms): 2,645 s on 16 vCPUs (Intel Xeon)."]}